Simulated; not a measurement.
{"formula": "SrGa2As2O7", "space_group": "R32", "property": "spin–orbit splittings at the band edges", "method": {"name": "r²SCAN with spin–orbit coupling", "program": "dft", "known_error": "In our tests on 11 semiconductors with no atom heavier than tellurium, r²SCAN's split-off energies were typically 5% under the measured ones (in Carrier and Wei, arXiv:cond-mat/0403409), while its gaps are usually too narrow, and its spin splittings have had only one test against measurement (Sakano et al., arXiv:1205.3005)."}, "notes": ["The bands, and so the gap, were made self-consistent with spin–orbit coupling, with no atom moved.", "Coordinates of k are in the reciprocal axes of the conventional cell.", "The remaining notes are on the crystal's structure and ground state.", "The gap in r²SCAN is typically 20 to 30% too narrow, by our tests."], "values": {"r²SCAN_gap_without_the_coupling_eV": 4.5, "r²SCAN_gap_with_the_coupling_eV": 4.5, "valence_top_at": "Γ", "conduction_bottom_at": "near k = (0.33, 0.35, 0.07)", "valence_spin_splitting_meV": 0, "valence_spin_splitting_coefficient_α_eV_Å": "under 0.05", "conduction_spin_splitting_meV": 5}, "structure": {"cell": {"a": 5.26, "c": 24.33}, "sites": [["Sr", "3a", 0, 0, 0], ["Ga", "6c", 0, 0, 0.4275], ["As", "6c", 0, 0, 0.231], ["O", "3b", 0, 0, 0.5], ["O", "18f", 0.0209, 0.4006, 0.9353]], "relaxed_in": "r²SCAN", "starting_structure": "a calculated one from the Open Quantum Materials Database"}, "ground_state": {"method": "r²SCAN", "program": "dft", "energy_above_hull_meV_per_atom": 10, "magnetic_order": "none"}, "notes_on_the_results": {"notes": ["Without the coupling, neither edge is a threefold level that lies clear of the other bands, so no split-off energy is given.", "Spins at the valence edge: the band's two branches lie within 1 meV of each other. Near Γ they have no splitting that is linear in k, or one with a coefficient under 0.05 eV Å. The fit gives about 0.010, which is too small to be resolved here.", "Spins at the conduction edge: the band's two branches lie 4.8 meV apart. The edge is a valley away from the k-points at which time reversal makes them meet, so it has no linear coefficient."]}, "run_times": {"this_property": ["r²SCAN+SOC single point with band energies (12 atoms, 49 k-points, with a search for the band edges over many further k-points): 25 s on 16 vCPUs (AMD EPYC)."]}}